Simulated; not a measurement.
{"formula": "CaAg10Ga2", "space_group": "Fmmm", "property": "plasma frequency and Fermi velocity", "method": {"name": "r²SCAN", "program": "The DFT code and BoltzTraP2 26.3.1", "known_error": "In our tests on 28 metals, its plasma frequencies missed the measured ones by 13% in the median and were mostly too high, most of all in the magnets Fe and FeSn, at 1.7 and 2.6 times the measured."}, "notes": ["BoltzTraP2 interpolated the bands from 1057 irreducible k-points. The sums over the Fermi surface are at 300 K, without spin–orbit coupling. The plasma frequency is Drude's, unscreened. All electrons are taken to have one mean free path λ, which isn't calculated. Correlations that make electrons heavier are left out."], "structure": {"cell": {"a": 5.345, "b": 13.37, "c": 13.417}, "sites": [["Ca", "4a", 0, 0, 0], ["Ag", "8e", 0.25, 0.25, 0], ["Ag", "16m", 0, 0.1065, 0.3892], ["Ag", "16m", 0, 0.1739, 0.177], ["Ga", "8d", 0.25, 0, 0.25]], "relaxed_in": "r²SCAN", "starting_structure": "a calculated one from the Alexandria database"}, "values": {"plasma_frequency_eV": 5.45, "rms_fermi_velocity_1e5_m_per_s": 8.63, "resistivity_times_mean_free_path_1e-16_ohm_m2": 15.0, "lowest_plasma_frequency_eV": 5.13, "highest_plasma_frequency_eV": 5.65, "resistivity_times_mean_free_path_along_best_axis_1e-16_ohm_m2": 13.8, "resistivity_times_mean_free_path_along_worst_axis_1e-16_ohm_m2": 17.0}, "ground_state": {"method": "r²SCAN", "program": "dft", "energy_above_hull_meV_per_atom": 54, "magnetic_order": "none"}, "notes_on_the_results": {"notes": ["The plasma frequency is 5.65 eV along a, 5.57 along b and 5.13 along c, with a root mean square of 5.45. On their own k-mesh, these sums have 0.28 states per eV and atom at the Fermi level.", "The resistivity times λ is 13.8 × 10⁻¹⁶ Ω m² along a, 14.7 along b and 17.0 along c, with a harmonic mean of 15.0."]}, "run_times": {"this_property": ["r²SCAN single point with band energies, 8 runs (13 atoms, 180 k-points): from 20 s (bands at 69 k-points) to 57 s (bands at 320 k-points) on 16 vCPUs (Intel Xeon), summing to 5.5 min.", "BoltzTraP2, band interpolation and Boltzmann transport, 4 runs (13 atoms, 6 bands): from 7 s (160 irreducible k-points) to 12 s (1,057 irreducible k-points) on 4 vCPUs (AMD EPYC), summing to 35 s.", "Together these used 90 vCPU-minutes."]}}